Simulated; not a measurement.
{"material": "amorphous Si₅₃B₄₇ oxynitride with 35% N", "family": "silicate glasses and oxynitrides", "design": {"base": "Si", "second": "B", "second_percent": 47, "third": null, "third_percent": 0, "fourth": null, "fourth_percent": 0, "nitrogen": 35}, "nominal_atomic_percent": {"B": 18.78, "N": 21.01, "O": 39.02, "Si": 21.18}, "method": "One cell of this glass, which learned potentials quenched from the melt and DFT then relaxed. One cell's values scatter about the glass's. Springs kept the hot anions from pairing. So fast a quench leaves more disorder than a real glass has, and the composition may really crystallise or unmix. VASP then calculated the cells in r²SCAN+rVV10 at one k-point, without spin. A cell counts as relaxed if no force is over 0.15 eV/Å. A learned potential proposes how the ions follow a strain or a field, and directions in which it slides are pinned. That can leave one cell's modulus a fifth too high. The moduli are Voigt's averages, an upper bound. Neighbours are counted within 1.32 times the cation's usual distance to its three nearest anions, and their means are over the cations. The mean bond length averages each kind of bond's median. The formation energy is from the elements' crystals and molecules, whose runs had their own cutoff and k-meshes, with no correction. The electrons' responses are plain r²SCAN's. The spectrum is of independent electrons on a finer mesh, with the empty bands raised by HSE06's shift. Tauc's line is fitted where α is 30,000 to 200,000 per cm, and no gap is given where it ends well below the cells' lowest transitions. The index is at 633 nm, from ε∞ in a finite field, with that spectrum's dispersion.", "check_against_measurements": {"summary": "Against measurements on dense films and bulk glasses of oxides and oxynitrides, this method's mean error, and its root-mean-square error in a change, were: density 1% low and 5% (45 cases); Young's modulus 18% low and 21% (29 cases); index 1% high and 3% (34 cases); dielectric constant κ 3% low and 37% (76 cases); Tauc gap 13% low and 23% (31 cases, and 1 with no value). Over amorphous materials of all sorts, they were 1% high and 2% for 50 bond lengths, and 1% high and 13% for 53 coordination numbers. No formation energy or thermal conductivity was compared.", "properties": {"density": {"bar": "met", "least_change_taken_as_resolved": "12%"}, "Young's modulus": {"bar": "missed, with an error in a change of 21% (23% among films), against a bar of 11% and 64% for predicting no change", "least_change_taken_as_resolved": "26%"}, "refractive index": {"bar": "missed, with an error in a change of 4.1% among films, against a bar of 3.5% and 19% for predicting no change", "least_change_taken_as_resolved": "7%"}, "dielectric constant κ": {"bar": "missed, with an error in a change of 37% (45% among films), against a bar of 15% and 90% for predicting no change", "least_change_taken_as_resolved": "57%"}, "Tauc gap": {"bar": "missed, with an error in a change of 23%, against a bar of 9% and 39% for predicting no change", "least_change_taken_as_resolved": "26%"}, "mean bond length": {"bar": "missed, with an error in a change of 2.7% among films, against a bar of 2% and 22% for predicting no change", "least_change_taken_as_resolved": "4%"}, "mean coordination number": {"bar": "missed, with an error in a change of 13% (15% among films), against a bar of 10% and 69% for predicting no change", "least_change_taken_as_resolved": "17%"}}}, "caution": "Some of these results are doubtful; see the notes after them.", "atoms_in_the_cell": {"B": 18, "N": 20, "O": 39, "Si": 21}, "density_g_per_cm3": 2.447, "youngs_modulus_gpa": 100.744, "mean_coordination": 3.564, "mean_bond_length_angstrom": 1.57, "formation_energy_ev_per_atom": -2.085, "bulk_modulus_gpa": 66.667, "shear_modulus_gpa": 40.358, "failures": [], "structure_from_the_learned_potential": {"cubic_cell_side_angstrom": 10.485, "positions_angstrom": {"B": [[7.902, 5.991, 7.954], [7.394, 10.159, 1.946], [8.385, 2.39, 5.205], [1.768, 2.602, 7.199], [9.996, 6.516, 3.102], [10.003, 4.239, 4.119], [3.614, 9.764, 2.516], [9.08, 8.245, 4.176], [4.524, 7.332, 0.019], [6.136, 9.15, 6.63], [7.713, 3.416, 1.096], [6.032, 1.63, 5.877], [6.075, 7.043, 4.76], [10.355, 0.922, 4.884], [1.061, 2.364, 3.376], [8.769, 7.485, 9.642], [2.417, 6.201, 9.537], [4.779, 8.873, 8.575]], "N": [[4.636, 8.692, 9.993], [7.91, 0.737, 9.382], [9.153, 8.693, 5.399], [3.094, 2.997, 7.517], [3.704, 8.518, 7.705], [9.356, 1.451, 5.81], [4.453, 10.404, 3.518], [0.687, 3.771, 3.414], [9.766, 5.676, 4.224], [10.293, 0.931, 10.129], [2.398, 1.905, 2.977], [6.725, 4.436, 0.868], [2.75, 6.036, 3.43], [4.596, 2.456, 2.071], [2.513, 2.23, 10.261], [1.074, 1.561, 7.89], [6.033, 9.457, 8.011], [8.808, 3.691, 4.77], [6.734, 5.627, 8.76], [4.668, 1.929, 5.242]], "O": [[8.171, 6.804, 0.19], [3.394, 4.155, 5.081], [7.226, 6.318, 4.56], [0.853, 3.248, 6.372], [5.207, 0.808, 9.698], [8.166, 5.408, 6.757], [3.303, 7.91, 5.334], [8.62, 10.19, 1.386], [9.325, 8.727, 9.779], [5.62, 6.801, 0.636], [7.07, 2.082, 5.116], [7.272, 10.201, 3.302], [5.818, 8.068, 3.839], [3.612, 10.327, 1.256], [0.448, 6.162, 2.152], [9.218, 2.858, 8.204], [0.752, 10.453, 5.272], [8.794, 6.928, 8.395], [2.893, 8.646, 2.739], [1.666, 7.222, 9.037], [4.233, 6.043, 7.559], [9.234, 7.704, 2.989], [1.976, 9.945, 9.294], [8.756, 3.115, 0.289], [0.035, 1.5, 3.663], [6.263, 9.978, 1.212], [6.218, 10.032, 5.598], [5.891, 7.801, 6.289], [7.287, 2.725, 2.227], [3.482, 6.48, 10.36], [4.605, 4.086, 9.337], [2.113, 4.878, 9.279], [5.297, 4.702, 3.191], [0.982, 8.685, 7.108], [2.463, 4.219, 1.521], [5.485, 3.986, 6.805], [4.929, 6.208, 5.118], [1.007, 7.993, 4.457], [6.182, 1.511, 7.266]], "Si": [[9.036, 2.038, 9.6], [3.068, 3.535, 9.168], [1.409, 0.992, 9.475], [4.934, 10.136, 0.327], [5.909, 9.668, 4.013], [4.235, 7.332, 6.534], [4.058, 1.605, 3.595], [2.495, 7.651, 3.966], [5.85, 3.61, 2.127], [1.582, 5.045, 2.613], [10.195, 2.235, 7.066], [2.073, 8.632, 8.309], [0.338, 8.921, 5.652], [6.397, 0.573, 8.572], [8.35, 5.339, 5.162], [5.313, 4.929, 8.118], [9.046, 10.218, 10.302], [6.809, 5.896, 0.011], [4.148, 3.248, 6.203], [2.954, 2.638, 1.472], [4.088, 5.235, 4.11]]}}, "structure_relaxed_by_dft": {"cubic_cell_side_angstrom": 10.465, "positions_angstrom": {"B": [[7.889, 5.971, 7.948], [7.402, 10.138, 1.948], [8.369, 2.37, 5.182], [1.775, 2.593, 7.17], [9.978, 6.516, 3.103], [9.988, 4.234, 4.113], [3.6, 9.754, 2.516], [9.021, 8.251, 4.158], [4.491, 7.331, 0.037], [6.129, 9.145, 6.626], [7.714, 3.416, 1.085], [6.021, 1.607, 5.864], [6.062, 7.035, 4.771], [10.326, 0.896, 4.842], [1.046, 2.361, 3.359], [8.77, 7.481, 9.619], [2.389, 6.183, 9.53], [4.758, 8.865, 8.569]], "N": [[4.635, 8.682, 9.983], [7.897, 0.749, 9.36], [9.127, 8.67, 5.388], [3.092, 2.997, 7.506], [3.687, 8.49, 7.702], [9.338, 1.415, 5.779], [4.454, 10.391, 3.506], [0.685, 3.769, 3.392], [9.744, 5.669, 4.217], [10.277, 0.943, 10.093], [2.394, 1.907, 2.98], [6.739, 4.46, 0.897], [2.755, 6.025, 3.421], [4.592, 2.457, 2.059], [2.505, 2.218, 10.237], [1.09, 1.545, 7.858], [6.009, 9.452, 7.999], [8.794, 3.676, 4.768], [6.717, 5.631, 8.762], [4.661, 1.913, 5.242]], "O": [[8.157, 6.824, 0.196], [3.391, 4.134, 5.073], [7.212, 6.312, 4.565], [0.857, 3.23, 6.329], [5.187, 0.823, 9.679], [8.134, 5.377, 6.753], [3.299, 7.911, 5.327], [8.624, 10.167, 1.38], [9.323, 8.728, 9.74], [5.589, 6.796, 0.659], [7.053, 2.062, 5.092], [7.283, 10.149, 3.308], [5.793, 8.051, 3.836], [3.601, 10.317, 1.253], [0.447, 6.156, 2.145], [9.224, 2.857, 8.159], [0.76, 10.412, 5.215], [8.796, 6.903, 8.381], [2.871, 8.642, 2.745], [1.633, 7.201, 9.032], [4.216, 6.028, 7.563], [9.203, 7.698, 2.978], [1.958, 9.908, 9.288], [8.748, 3.136, 0.258], [0.01, 1.499, 3.622], [6.263, 9.992, 1.217], [6.207, 10.026, 5.589], [5.886, 7.791, 6.284], [7.283, 2.698, 2.206], [3.453, 6.469, 10.356], [4.601, 4.068, 9.338], [2.098, 4.859, 9.268], [5.307, 4.676, 3.21], [0.975, 8.663, 7.086], [2.462, 4.208, 1.509], [5.485, 3.983, 6.804], [4.911, 6.195, 5.129], [0.995, 7.929, 4.464], [6.177, 1.522, 7.257]], "Si": [[9.028, 2.051, 9.56], [3.06, 3.522, 9.157], [1.41, 0.982, 9.449], [4.933, 10.132, 0.336], [5.896, 9.65, 4.007], [4.223, 7.312, 6.526], [4.051, 1.611, 3.592], [2.489, 7.635, 3.964], [5.851, 3.601, 2.121], [1.584, 5.039, 2.602], [10.188, 2.2, 7.021], [2.056, 8.603, 8.293], [0.324, 8.892, 5.632], [6.382, 0.582, 8.559], [8.334, 5.319, 5.157], [5.302, 4.922, 8.119], [9.039, 10.213, 10.273], [6.795, 5.917, 0.035], [4.152, 3.238, 6.2], [2.952, 2.625, 1.467], [4.085, 5.219, 4.108]]}}, "notes_on_the_results": {"known_limit": "Over the 6 cells of amorphous Si₅₃B₄₇ oxynitride with 35% N, 10 of the 113 B atoms have only two neighbours. The learned potential's fast quench often leaves such atoms, so boron's coordination here, and the properties that depend on it, needn't be a real glass's."}, "run_times": ["melt and quench on the learned potential PET-MAD-S 1.6 (with VASP's single points, to correct its pressure), 6 runs (98 to 100 atoms): 5,910 to 6,148 s each on 4 vCPUs (AMD EPYC).", "r²SCAN+rVV10 relaxation in VASP, 6 runs (98 to 100 atoms): 202 to 415 s each on 16 vCPUs (AMD EPYC, Intel Xeon).", "r²SCAN response to a field in VASP, 4 runs (100 atoms): 627 to 1,106 s each on 16 vCPUs (AMD EPYC, Intel Xeon).", "r²SCAN+rVV10 force constants in VASP, 4 runs (100 atoms): 457 to 630 s each on 16 vCPUs (AMD EPYC).", "r²SCAN+rVV10 elastic constants in VASP, 6 runs (98 to 100 atoms): 526 to 1,227 s each on 16 vCPUs (AMD EPYC, Intel Xeon).", "HSE06 levels in VASP, 4 runs (100 atoms): 89 to 250 s each on 16 vCPUs (AMD EPYC, Intel Xeon).", "r²SCAN optical spectrum in VASP, 4 runs (100 atoms): 347 to 591 s each on 16 vCPUs (AMD EPYC)."]}